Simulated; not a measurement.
{"formula": "Sr3B2S6", "space_group": "C2/c", "property": "band gap under pressure", "method": {"name": "r²SCAN, from cells of slightly less and more volume with the shape and atoms relaxed, at 0 K", "program": "dft", "known_error": "In our tests of r²SCAN on nine mostly stiff crystals without moments, the gap's dE/d ln V was on average 1.0 eV from the measured one and its dE/dP 7 meV per GPa, though a soft crystal's error per GPa can be many times that."}, "notes": ["The remaining notes are on the crystal's structure and ground state.", "The gap in r²SCAN is typically 20 to 30% too narrow, by our tests."], "caution": "Some of these results are doubtful; see the notes after them.", "structure": {"cell": {"a": 10.241, "b": 6.646, "c": 15.512, "beta": 102.3}, "sites": [["Sr", "4e", 0, 0.0192, 0.25], ["Sr", "8f", 0.1628, 0.4862, 0.5868], ["B", "8f", 0.1386, 0.3967, 0.8649], ["S", "8f", 0.0744, 0.2027, 0.9294], ["S", "8f", 0.111, 0.3416, 0.3923], ["S", "8f", 0.2218, 0.3069, 0.7801]], "relaxed_in": "r²SCAN", "starting_structure": "a measured one from the Crystallography Open Database"}, "values": {"gap_slope_with_pressure_meV_per_GPa": -37.9, "gap_slope_with_log_volume_eV": 1.48, "least_direct_gap_slope_with_log_volume_eV": null, "hydrostatic_bulk_modulus_GPa": 39.2}, "ground_state": {"method": "r²SCAN", "program": "dft", "energy_above_hull_meV_per_atom": 0, "band_gap_eV": 2.66, "magnetic_order": "none"}, "notes_on_the_results": {"notes": ["With 2% less and more volume (steps of 0.02 in ln V), and the shape and atoms relaxed, the pressure changes by +0.82 and −0.75 GPa, which is a bulk modulus of 39.2 GPa. Each 1% of volume changes a by 0.36%, b by 0.28% and c by 0.36%, and the angles too.", "The r²SCAN gap changes by −30 meV when squeezed and by +29 meV when stretched, so dE/d ln V is 1.48 eV and dE/dP is −37.9 meV per GPa.", "The least direct gap changes by −34 meV when squeezed and by +22 meV when stretched. Those make no single slope. The squeezed side alone gives a dE/d ln V of 1.69 eV and the stretched side 1.12, and neither counts as a result."]}, "run_times": {"this_property": ["r²SCAN relaxation in a fixed cell, 7 runs (22 atoms, 72 k-points): from 10 s (3 steps) to 24 s (5 steps) on 16 vCPUs (AMD EPYC), summing to 2.1 min.", "r²SCAN single point with band energies, 3 runs (22 atoms, 24 k-points, bands at 40 k-points): 9 to 13 s each on 16 vCPUs (AMD EPYC), summing to 33 s.", "Together these used 43 vCPU-minutes."]}}